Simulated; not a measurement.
{"title": "HCl breaking the last Si–N back bond of (*N)SiF₃, on β-Si₃N₄(10-10) with 4.5 NH₂ and 4.5 NH per nm² (after 2 HF)", "sort": "cleavage of the last back bond", "process": "chemical etching, by neutral molecules or atoms in a vacuum, with no ions, light or solvent", "equation": "(*N)SiF₃ + HCl(g) → *NH + SiClF₃(g)", "notation": "A star marks an atom that is bound to the rest of the solid, a dot a dangling bond, and (g) one molecule or atom in the gas.", "surface": "β-Si₃N₄(10-10) with 4.5 NH₂ and 4.5 NH per nm². On the reacting Si atom, F took the place of NH₂. The surface had already been through (*N)₃SiF + HF(g) → (*N)₂SiF₂ + *NH. Then came (*N)₂SiF₂ + HF(g) → (*N)SiF₃ + *NH. Each earlier step gave the lowest such product that a search found, whatever its barrier. The reacting atom also has a dative bond to *NH₂, which the step's equation leaves out.", "molecules": ["HCl, hydrogen chloride"], "series": [{"series": "A molecule breaks one of a surface atom's bonds (the proton's relay: none; the surface: β-Si₃N₄(10-10) with 4.5 NH₂ and 4.5 NH per nm²; the site: 1; the bond: to *N (a back bond); the atom's end groups: F₃; the atom's bonds to the solid: 1; the earlier steps: 2 × HF)", "what_changes": "the etchant", "here": "HCl"}, {"series": "A molecule breaks one of a surface atom's bonds (the etchant: HCl; the proton's relay: none; the atom's end groups: F₃; the atom's bonds to the solid: 1; the earlier steps: 2 × HF; the kind of bond: one to the solid)", "what_changes": "the surface and its site", "here": "β-Si₃N₄(10-10) with 4.5 NH₂ and 4.5 NH per nm²; site 1; (*N)SiF₃; bond to *N (a back bond)"}, {"series": "A molecule breaks one of a surface atom's bonds (the etchant: HCl; the proton's relay: none; the surface: β-Si₃N₄(10-10) with 4.5 NH₂ and 4.5 NH per nm²; the site: 1; the atom's end groups at first: F; the kind of bond: one to the solid; the earlier steps' gas: HF)", "what_changes": "the number of earlier steps on that atom", "here": "2, (*N)SiF₃, bond to *N (a back bond)"}], "method": {"slab": "The slab was cut from the bulk crystal, with six planes of Si. Its lowest layers are held at the bulk's places, and their cut bonds are capped with H. Its top was annealed with the learned potential PET-MAD-S 1.6, and r²SCAN+rVV10 then chose among several forms. For this record DFT relaxed all but the 48 held atoms of the slab's 122 (Si₃₆N₅₃H₃₀F₃), in a periodic cell of 11.56 by 11.56 Å at 98° (1.32 nm²) that is 25 Å high. The cell's sides and the held atoms' places were set beforehand, with our DFT code, another plane-wave PAW code.", "dft": "Plane-wave PAW DFT in VASP 6.6.1, with a cutoff of 500 eV, the Γ point alone, Gaussian smearing of 0.01 eV and a dipole correction. Each gas is one molecule in a box, at the same cutoff. The PAW datasets are VASP's Cl_h, F_GW_new, H_GW, N_GW_new and Si, whose projectors are applied in real space on slabs. Structures were converged on r²SCAN+rVV10's own forces, to 0.03 eV/Å unless a doubt says otherwise, by our optimiser, in which a learned potential only chooses the next point. Each energy is then a single point from a fresh start, with its total moment held at a whole number. Where a closed shell on a slab had orbitals that polarise easily, or a narrow gap, a start with opposed moments was tried too, and a triplet if that won, if the gap was narrow or, in r²SCAN+rVV10, if one atom had filled and empty levels close together. A molecule with a small gap was tried at other total moments. Other methods began from r²SCAN+rVV10's moments, and on a slab kept an open shell's total. The lowest state is given, and that search can miss a lower one. The values in HSE06-D3(BJ), rev-vdW-DF2 and RPBE are such single points on r²SCAN+rVV10's structures, and not those methods' own minima or saddles. RPBE has no dispersion term, so can put a state that dispersion binds, as it does a large adsorbed molecule, far too high. Short launches in RPBE start each run, seed its spins, and print the charges of r²SCAN+rVV10's orbitals, which they then hold still. Their energies and forces, of which VASP can warn, aren't used. HSE06's exact exchange is on VASP's coarser grid (PRECFOCK = Fast), which by an estimate puts about 1% of such cases off by 0.02 to 0.05 eV, or over 10% of a small value.", "search": "Paths were searched with the potential PET-MAD (PET-MAD-S 1.6, learned from r²SCAN without spin), with D3(BJ) added. From 1 choice of reacting atoms it relaxed 323 poses with the bonds half made, tried to climb from 41 of them to saddles, and drove the bonds from 30 other starts, and found 28 paths, repeats included. One of the lowest paths was then tried in DFT. A path, or another reaction altogether, may exist. Beside those counts, a second search from 32 new starts, with another learned potential, offered DFT no further path. The lowest product was also sought by a second search, from new starts.", "zero_point_terms": "They are harmonic, from the vibrations of 12 atoms at and around the reacting bonds, with all the others held. DFT's are from central differences of 0.03 Å, which soften the turning of an X–H, so that a free H₂'s or HF's reads up to about 200i cm⁻¹. "}, "known_errors": ["Where 17 saddles from the same search were set against experiments, mostly for small molecules on silicon and metals, r²SCAN+rVV10's energy from the gas was off by 0.38 eV on average (70% of their mean size), and too low in 16. Against seven measured activation energies of eliminations from silanes, halodisilanes and germanes in the gas, r²SCAN+rVV10 with zero-point terms was off by 0.18 eV on average (8%), and missed our mark on the changes between like reactions (0.28 eV off, or about 100% of their mean size). On those molecules ωB97M-V (7%) and CCSD(T) (5%) met our marks. The highest step of one atom's removal didn't predict the measured activation energies of eight whole etches of Si and SiO₂, and missed our mark. Three of those, all by halogens or their atoms, had a stage for which no path to a stable product was found, and the other five were off by 0.8 eV on average (about 80%). These checks, and any counts of repeated searches, are from calculations in our DFT code, another code. The quickest 26 of 28 steps that were searched afresh in both codes had the same sort of outcome, though in one a search found only a part of the path. Their r²SCAN+rVV10 barriers and other energies differed by a mean 0.018 eV (under 2%), and by at most 0.05 eV but for two reaction energies (0.13 and 0.28 eV), whose searches probably found different products. The other 2 weren't compared.", "In a random 44 steps with a whole barrier, a harder search from another seed moved that by a mean 0.04 eV (3%), and lowered no highest saddle by over 0.05 eV, but in two it found only a barrier 0.3 or 0.5 eV (5 or 48%) higher. Of eight with a partial or stray path, it lowered one by 1.05 eV (75% of those barriers' mean). Of 11 with no barrier, it gave a saddle in one. ", "Energies are electronic ones, extrapolated to no smearing, with no zero-point, thermal or entropy terms and no spin–orbit coupling. They hold for this slab and coverage, and the slab's size wasn't varied for this case.", "A surface that earlier steps prepared may not be in its lowest form. "], "reacting_bonds": {"mechanism_searched": "The reacting Si atom gains Cl, and the N atom from which it parts gains H.", "where_the_product's_search_began": "directly", "bonds_to_form": ["Si79–Cl123", "N69–H124"], "bonds_to_break": ["Cl123–H124", "Si79–N69"], "bonds_free_to_break_or_stay": ["Si79–N104"]}, "outcome": "No path for this step was found, so the barrier is unknown. The search ended thus: “It reacted in another way first.” The product is the lowest that a separate search with the potential found, relaxed by DFT. ", "values": [{"quantity": "barrier", "definition": "No path was found.", "eV": null}, {"quantity": "adsorption energy"}, {"quantity": "reaction energy", "definition": "The energy of the products apart less that of the reactants apart. It's negative where the step releases energy.", "eV": {"r²SCAN+rVV10": 0.13, "HSE06-D3(BJ)": 0.22, "rev-vdW-DF2": 0.11, "RPBE": -0.58}, "agreement": "The slab's 3 methods with dispersion agree on the sign, and span 0.11 eV, or 85% of r²SCAN+rVV10's value. RPBE, without dispersion, has the opposite sign to r²SCAN+rVV10.", "zero_point_term_to_add_eV": {"r²SCAN+rVV10": 0.06}}], "states": {"about": "All of these are r²SCAN+rVV10's, unless a key names another method. An atom's number is its place in the cell, and a bonded neighbour is any atom within about 1.3 times the sum of the covalent radii, which at a saddle can be a mere contact. Energies count from the surface before the step, with any arriving gas far away. Stiff vibrations are the harmonic ones above 1300 cm⁻¹, of the atoms around the reacting bonds alone. A slab's gap and edges are those of the whole thin slab at its k-points, surface states and underside included, so they aren't the material's own. Where a molecule has no bound empty level, its LUMO is a state of its box. The dipole is the whole cell's, and is positive where its positive end is on top. Bader's charges are from VASP's smooth valence density, in basins that critic2 found, and in tests lay up to 0.23 e from those of our DFT code (about 6% of Si's, and 10% of H's). ", "in_order": [{"state": "the surface before the step", "is": "a minimum", "lengths_Å": {"Si79–N69": 1.77, "Si79–N104": 1.95}, "stiff_vibrations_per_cm": [1592, 3389, 3521], "bonded_neighbours_Å": {"N69": "Si81 1.71, Si51 1.76, Si79 1.77", "Si79": "F118 1.61, F119 1.62, F121 1.65, N69 1.77, N104 1.95", "N104": "H114 1.02, H111 1.02, Si81 1.80, Si79 1.95"}, "bader_charges_e": {"N69": -2.29, "Si79": 3.23, "N104": -1.74}, "gap_eV": {"r²SCAN+rVV10": 4.09, "HSE06-D3(BJ)": 4.7}, "band_edges_from_the_vacuum_eV": {"r²SCAN+rVV10": {"highest_filled": -4.98, "lowest_empty": -0.89}, "HSE06-D3(BJ)": {"highest_filled": -5.64, "lowest_empty": -0.94}}, "dipole_e_Å": 0.46, "angles_deg": {"Si79–N104–Si81": 89}}, {"state": "the arriving gas", "is": "a molecule of HCl", "lengths_Å": {"Cl123–H124": 1.28}, "stiff_vibrations_per_cm": [2979], "bonded_neighbours_Å": {"Cl123": "H124 1.28", "H124": "Cl123 1.28"}, "bader_charges_e": {"Cl123": -0.3, "H124": 0.3}, "homo_lumo_gap_eV": {"r²SCAN+rVV10": 7.79, "HSE06-D3(BJ)": 8.3}}, {"state": "the adsorbed complex", "is": "a minimum off the path, the lowest that was found with the gas whole, which may lie at another site", "energy_eV": -0.4, "lengths_Å": {"Cl123–H124": 1.3, "H124–F119": 1.81, "Cl123–H109": 2.64}, "stiff_vibrations_per_cm": [1595, 2739, 3332, 3513], "bonded_neighbours_Å": {"H109": "N107 1.02", "F119": "Si79 1.64", "Cl123": "H124 1.30", "H124": "Cl123 1.30"}, "bader_charges_e": {"H109": 0.43, "F119": -0.85, "Cl123": -0.38, "H124": 0.38, "sum over the atoms from the gas": 0.0}, "gap_eV": {"r²SCAN+rVV10": 4.07, "HSE06-D3(BJ)": 4.71}, "dipole_e_Å": 0.41}, {"state": "the surface after the step", "is": "a minimum", "lengths_Å": {"N69–H124": 1.01}, "stiff_vibrations_per_cm": [1562, 3536, 3554, 3634], "bonded_neighbours_Å": {"N69": "H124 1.01, Si81 1.70, Si51 1.71", "N104": "H114 1.01, H111 1.01, Si81 1.73", "H124": "N69 1.01"}, "bader_charges_e": {"N69": -1.98, "N104": -1.66, "H124": 0.43}, "gap_eV": {"r²SCAN+rVV10": 3.98, "HSE06-D3(BJ)": 4.51}, "band_edges_from_the_vacuum_eV": {"r²SCAN+rVV10": {"highest_filled": -4.73, "lowest_empty": -0.75}, "HSE06-D3(BJ)": {"highest_filled": -5.39, "lowest_empty": -0.88}}, "dipole_e_Å": 0.73}, {"state": "the leaving gas", "is": "a molecule of SiClF₃", "lengths_Å": {"Si79–Cl123": 2.0}, "bonded_neighbours_Å": {"Si79": "F119 1.57, F118 1.57, F121 1.57, Cl123 2.00", "Cl123": "Si79 2.00"}, "bader_charges_e": {"Si79": 3.22, "Cl123": -0.73}, "homo_lumo_gap_eV": {"r²SCAN+rVV10": 8.68, "HSE06-D3(BJ)": 9.22}}]}, "structures": {"about": "Positions in Å of the reacting groups and the atoms that hold them, with the vacuum along +z. The minima and saddles are r²SCAN+rVV10's. The slab is periodic in its plane, so two bonded atoms may be printed a cell apart.", "the surface before the step": "Si51 1.72 11.85 11.36; N69 0.82 11.03 12.64; Si79 1.13 10.98 14.38; Si81 -0.89 11.14 12.72; N104 -0.81 10.83 14.49; H111 -1.37 11.50 15.02; H114 -1.11 9.90 14.75; F118 1.02 12.36 15.21; F119 1.20 9.56 15.15; F121 2.78 11.06 14.35", "the surface after the step": "Si51 1.70 11.84 11.30; N69 0.75 10.90 12.38; Si81 -0.88 11.07 12.84; N104 -0.95 10.76 14.54; H111 -0.23 11.11 15.16; H114 -1.30 9.87 14.85; H124 1.26 10.28 13.00"}, "run_times": ["r²SCAN+rVV10 relaxation in VASP, with the learned potential PET-MAD choosing the steps (118 atoms): 642 s on 16 vCPUs (AMD EPYC).", "r²SCAN+rVV10 single point in VASP, after a rough start in RPBE, 16 runs (118 to 124 atoms): 167 to 453 s each on 32 vCPUs (AMD EPYC, Intel Xeon).", "search for the lowest product with the learned potential PET-MAD and D3(BJ), 3 runs (120 to 124 atoms): 474 to 568 s each on 16 vCPUs (AMD EPYC, Intel Xeon).", "r²SCAN+rVV10 relaxation in VASP, with the learned potential PET-MAD choosing the steps, 15 runs (118 to 124 atoms): 154 to 608 s each on 32 vCPUs (AMD EPYC, Intel Xeon).", "r²SCAN+rVV10 relaxation of a molecule in VASP, with the learned potential PET-MAD choosing the steps, 4 runs (2 to 5 atoms): 57 to 207 s each on 8 vCPUs (AMD EPYC, Intel Xeon).", "r²SCAN+rVV10 single point of a molecule in VASP, after a rough start in RPBE, 4 runs (2 to 5 atoms): 91 to 134 s each on 8 vCPUs (AMD EPYC).", "relaxations with the learned potential PET-MAD and D3(BJ) (122 atoms): 803 s on 8 vCPUs (AMD EPYC).", "search for the step's paths with the learned potential PET-MAD and D3(BJ), 2 runs (124 atoms): 5,067 to 9,502 s each on 16 vCPUs (AMD EPYC).", "starts for a second search with the learned potential PET-MAD and D3(BJ), 2 runs (124 atoms): 326 to 513 s each on 8 vCPUs (AMD EPYC).", "searches for saddles and their ends with a learned potential, and not DFT, 2 runs (124 atoms): 213 to 215 s each on one shared H100.", "r²SCAN+rVV10 search for saddles and their ends in VASP, with the learned potential PET-MAD choosing the steps, 2 runs (124 atoms): 4,704 to 8,653 s each on 32 vCPUs (AMD EPYC, Intel Xeon).", "first guesses at the step's saddles with the learned potential PET-MAD and D3(BJ) (124 atoms): 451 s on 16 vCPUs (AMD EPYC).", "relaxations with a learned potential, and not DFT (119 atoms): 14 s on one shared H100.", "checks of the proposed structures with the learned potential PET-MAD and D3(BJ) (124 atoms): 62 s on 8 vCPUs (AMD EPYC).", "rev-vdW-DF2 single point of a molecule in VASP, after a rough start in RPBE, 2 runs (2 to 5 atoms): 34 to 48 s each on 8 vCPUs (AMD EPYC).", "RPBE single point of a molecule in VASP, after a rough start in RPBE, 2 runs (2 to 5 atoms): 26 to 27 s each on 8 vCPUs (AMD EPYC).", "HSE06-D3(BJ) single point of a molecule in VASP, after a rough start in RPBE, 2 runs (2 to 5 atoms): 28 to 37 s each on 8 vCPUs (AMD EPYC).", "rev-vdW-DF2 single point in VASP, after a rough start in RPBE, 4 runs (119 to 124 atoms): 130 to 202 s each on 16 vCPUs (AMD EPYC, Intel Xeon).", "RPBE single point in VASP, after a rough start in RPBE, 4 runs (119 to 124 atoms): 87 to 150 s each on 16 vCPUs (AMD EPYC, Intel Xeon).", "HSE06-D3(BJ) single point in VASP, after a rough start in RPBE, 4 runs (119 to 124 atoms): 232 to 1,387 s each on 32 vCPUs (AMD EPYC).", "r²SCAN+rVV10 force constants by finite differences in VASP, 4 runs (119 to 124 atoms): 2,066 to 3,670 s each on 32 vCPUs (AMD EPYC, Intel Xeon).", "r²SCAN+rVV10 force constants by finite differences in VASP, 2 runs (2 to 5 atoms): 359 to 887 s each on 8 vCPUs (AMD EPYC)."]}